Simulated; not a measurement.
{"formula": "La2YZn2Ga2", "space_group": "R-3m", "property": "plasma frequency and Fermi velocity", "method": {"name": "r²SCAN", "program": "The DFT code and BoltzTraP2 26.3.1", "known_error": "In our tests on 28 metals, its plasma frequencies missed the measured ones by 13% in the median and were mostly too high, most of all in the magnets Fe and FeSn, at 1.7 and 2.6 times the measured."}, "notes": ["BoltzTraP2 interpolated the bands from 144 irreducible k-points. The sums over the Fermi surface are at 300 K, without spin–orbit coupling. The plasma frequency is Drude's, unscreened. All electrons are taken to have one mean free path λ, which isn't calculated. Correlations that make electrons heavier are left out."], "values": {"plasma_frequency_eV": 2.94, "rms_fermi_velocity_1e5_m_per_s": 3.2, "resistivity_times_mean_free_path_1e-16_ohm_m2": 20.3, "lowest_plasma_frequency_eV": 2.25, "highest_plasma_frequency_eV": 3.98, "resistivity_times_mean_free_path_along_best_axis_1e-16_ohm_m2": 12.5, "resistivity_times_mean_free_path_along_worst_axis_1e-16_ohm_m2": 29.3}, "structure": {"cell": {"a": 4.39, "c": 28.409}, "sites": [["La", "6c", 0, 0, 0.1346], ["Y", "3a", 0, 0, 0], ["Zn", "6c", 0, 0, 0.3984], ["Ga", "6c", 0, 0, 0.267]], "relaxed_in": "r²SCAN", "starting_structure": "a calculated one from the Alexandria database"}, "ground_state": {"method": "r²SCAN", "program": "dft", "energy_above_hull_meV_per_atom": 92, "magnetic_order": "none"}, "notes_on_the_results": {"notes": ["The plasma frequency is 2.25 eV in the ab plane and 3.98 along c, with a root mean square of 2.94. On their own k-mesh, these sums have 0.73 states per eV and atom at the Fermi level.", "The resistivity times λ is 29.3 × 10⁻¹⁶ Ω m² in the ab plane and 12.5 along c, with a harmonic mean of 20.3."]}, "run_times": {"this_property": ["r²SCAN single point with band energies, 2 runs (7 atoms, 338 k-points): 19 s (bands at 66 k-points) and 77 s (bands at 144 k-points) on 4 vCPUs (Intel Xeon).", "r²SCAN single point with band energies (7 atoms, 338 k-points, bands at 320 k-points): 13 s on 16 vCPUs (Intel Xeon).", "BoltzTraP2, band interpolation and Boltzmann transport, 2 runs (7 atoms, 5 bands): 4 s (66 irreducible k-points) and 6 s (144 irreducible k-points) on 4 vCPUs (AMD EPYC).", "Together these used 11 vCPU-minutes."]}}